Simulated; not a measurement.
{"formula": "ZrB2", "space_group": "P6/mmm", "property": "shifts of the vibrations at Γ with pressure", "method": {"name": "harmonic modes at Γ, from force constants by perturbation theory in r²SCAN, in cells with 2% less and more volume, with the shape and atoms relaxed", "program": "The DFT code, with our own scripts for the modes and their slopes", "known_error": "In our only test on a metal, Sb, the slope was nearly twice the measured one, while in 14 insulators without moments, half of 62 measured slopes, all under 10 cm⁻¹ per GPa, were met within 0.4."}, "notes": ["A Grüneisen parameter is −d ln ν/d ln V, and a slope is that times the frequency over the bulk modulus, both at zero pressure and 0 K.", "In our tests, two codes' Grüneisen parameters differed by up to 0.15 for lines above 170 cm⁻¹, and mostly by up to 0.4 for those from 90 to 150, and none under 90 was compared.", "The k-points can move a metal's low modes far: in our tests a denser mesh raised one by half in one metal, and made a large imaginary one real in another."], "caution": "Some of these results are doubtful; see the notes after them.", "structure": {"cell": {"a": 3.168, "c": 3.551}, "sites": [["Zr", "1a", 0, 0, 0], ["B", "2d", "1/3", "2/3", 0.5]], "relaxed_in": "r²SCAN", "starting_structure": "a measured one from the Crystallography Open Database"}, "values": {"highest_mode_slope_cm-1_per_GPa": 4.6, "highest_mode_gruneisen_parameter": 1.44, "least_gruneisen_parameter_of_modes_from_50_cm-1": 1.21, "modes": [{"frequency_cm-1": 454, "symmetry": "E1u", "allowed_in": "infrared", "gruneisen_parameter": 1.38, "slope_cm-1_per_GPa": 2.6, "kinetic_energy_and_motion": "B 81%, Zr 19%"}, {"frequency_cm-1": 470, "symmetry": "A2u", "allowed_in": "infrared", "gruneisen_parameter": 1.9, "slope_cm-1_per_GPa": 3.7, "kinetic_energy_and_motion": "B 81%, Zr 19%"}, {"frequency_cm-1": 547, "symmetry": "B1g", "allowed_in": "neither Raman nor infrared", "gruneisen_parameter": 1.21, "slope_cm-1_per_GPa": 2.7, "kinetic_energy_and_motion": "B 100%"}, {"frequency_cm-1": 775, "symmetry": "E2g", "allowed_in": "Raman", "gruneisen_parameter": 1.44, "slope_cm-1_per_GPa": 4.6, "kinetic_energy_and_motion": "B 100%; stretches B–B"}], "bulk_modulus_GPa": 242, "percent_change_of_axes_for_1_percent_of_volume": {"a": 0.31, "c": 0.38}}, "measured": ["Measured: bulk modulus 240.1 GPa (single crystal, 300 K, rectangular parallelepiped resonance).", "Measured: bulk modulus 218 GPa."], "ground_state": {"method": "r²SCAN", "program": "dft", "energy_above_hull_meV_per_atom": 0, "magnetic_order": "none"}, "notes_on_the_results": {"notes": ["If it's really a metal, free electrons largely hide the infrared lines.", "A separate calculation of its harmonic spectrum, by frozen waves, found no imaginary mode at its own wavevectors."]}, "run_times": {"this_property": ["r²SCAN relaxation in a fixed cell, 2 runs (3 atoms, 8,379 k-points, 1 step): 10 to 12 s each on 4 vCPUs (Intel Xeon).", "r²SCAN relaxation in a fixed cell, 3 runs (3 atoms, 8,379 k-points, 1 step): 3 to 4 s each on 16 vCPUs (AMD EPYC), summing to 10 s.", "r²SCAN DFPT Γ-point phonons with their ground state, 3 runs (3 atoms, 8,379 k-points): 36 to 38 s each on 16 vCPUs (AMD EPYC), summing to 1.9 min.", "Together these used 34 vCPU-minutes."]}}